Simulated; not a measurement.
{"formula": "ScRu2", "space_group": "P6_3/mmc", "property": "phonon spectrum", "method": {"name": "harmonic phonons by finite displacements in r²SCAN", "program": "The DFT code for the forces and phonopy 4.13 for the interpolation, with our own scripts for the force constants and sums", "known_error": "In our tests on crystals that r²SCAN makes metals without moments, the entropy at 298 K was typically 2% from the measured one and at worst 13% too low (13 crystals), the highest optical frequency at Γ, without any longitudinal shift, typically 4% and at worst 14% (14), and the zone's boundary wasn't tested."}, "notes": ["The force constants are from frozen waves at 8 distinct wavevectors, on a superlattice that is at least 17 Å across.", "The electrons are smeared by 0.15 eV, which weakens any anomaly that comes from the Fermi surface.", "The sums over the modes are given whether or not the crystal survives to each temperature, and leave out anharmonicity, thermal expansion and the electrons' part.", "The k-points can move a metal's low modes far: in our tests a denser mesh raised one by half in one metal, and made a large imaginary one real in another.", "An instability that the Fermi surface causes between the calculated wavevectors could be missed, as could a weak one to a uniform strain.", "The Debye temperature is that of a Debye spectrum with the same mean frequency, and can lie far from the usual one, which rests on the sound waves.", "The dispersion's lines are in the reciprocal axes of the conventional cell, and run from Γ up to the wave that doubles the primitive cell. A point with * is interpolated, which is least sure for the lowest branches, and can make a real mode imaginary."], "values": {"has_imaginary_modes": false, "highest_frequency_cm-1": 303, "optical_frequencies_at_gamma_cm-1": [69, 69, 81, 81, 88, 88, 112, 118, 121, 121, 122, 122, 137, 137, 160, 160, 161, 172, 172, 172, 180, 204, 204, 207, 223, 223, 224, 238, 241, 244, 244, 278, 303], "frequencies_at_zone_boundary_cm-1": {"A": [45, 45, 45, 45, 88, 88, 88, 88, 107, 107, 118, 118, 122, 122, 122, 122, 154, 154, 154, 154, 168, 168, 183, 183, 183, 183, 219, 219, 236, 236, 236, 236, 242, 242, 297, 297], "M": [73, 74, 80, 90, 98, 102, 111, 112, 112, 126, 128, 130, 134, 137, 137, 150, 152, 160, 161, 169, 172, 181, 182, 185, 192, 206, 219, 225, 232, 235, 236, 238, 242, 246, 274, 278], "L": [91, 91, 96, 96, 102, 102, 111, 111, 111, 111, 119, 119, 135, 135, 141, 141, 160, 160, 168, 168, 170, 170, 179, 179, 207, 207, 215, 215, 238, 238, 239, 239, 244, 244, 272, 272]}, "dispersion_cm-1": {"(ζ, 0, 0)": {"ζ = 0": [0, 0, 0, 69, 69, 81, 81, 88, 88, 112, 118, 121, 121, 122, 122, 137, 137, 161, 161, 161, 172, 172, 172, 180, 204, 204, 207, 223, 223, 224, 238, 241, 244, 244, 278, 303], "ζ = 1/4*": [44, 52, 88, 92, 98, 99, 101, 106, 110, 110, 119, 128, 132, 136, 138, 148, 150, 153, 154, 160, 163, 170, 179, 182, 187, 199, 208, 216, 225, 230, 238, 243, 244, 247, 281, 301], "ζ = 1/2": [73, 74, 80, 90, 98, 102, 111, 112, 112, 126, 128, 130, 134, 137, 137, 150, 152, 160, 161, 169, 172, 181, 182, 185, 192, 206, 219, 225, 232, 235, 236, 238, 242, 246, 274, 278]}, "(ζ, ζ, 0)": {"ζ = 0": [0, 0, 0, 69, 69, 81, 81, 88, 88, 112, 118, 121, 121, 122, 122, 137, 137, 161, 161, 161, 172, 172, 172, 180, 204, 204, 207, 223, 223, 224, 238, 241, 244, 244, 278, 303], "ζ = 1/3": [82, 89, 93, 93, 106, 106, 106, 116, 116, 125, 125, 130, 130, 144, 148, 148, 158, 164, 165, 165, 173, 173, 189, 200, 200, 213, 213, 226, 235, 238, 240, 240, 244, 256, 273, 273], "ζ = 1/2": [73, 74, 80, 90, 98, 102, 111, 112, 112, 126, 128, 130, 134, 137, 137, 150, 152, 160, 161, 169, 172, 181, 182, 185, 192, 206, 219, 225, 232, 235, 236, 238, 242, 246, 274, 278]}, "(0, 0, ζ)": {"ζ = 0": [0, 0, 0, 69, 69, 81, 81, 88, 88, 112, 118, 121, 121, 122, 122, 137, 137, 161, 161, 161, 172, 172, 172, 180, 204, 204, 207, 223, 223, 224, 238, 241, 244, 244, 278, 303], "ζ = 1/4*": [23, 23, 54, 66, 66, 77, 77, 92, 92, 115, 119, 121, 121, 122, 122, 143, 143, 151, 160, 160, 161, 175, 175, 178, 195, 195, 210, 224, 229, 229, 240, 241, 242, 242, 285, 302], "ζ = 1/2": [45, 45, 45, 45, 88, 88, 88, 88, 107, 107, 118, 118, 122, 122, 122, 122, 154, 154, 154, 154, 168, 168, 183, 183, 183, 183, 219, 219, 236, 236, 236, 236, 242, 242, 297, 297]}}, "density_of_states": {"bin_width_cm-1": 20, "percent_of_modes": [0, 0, 1, 3, 9, 14, 12, 13, 10, 8, 7, 9, 8, 2, 3, 1]}, "mean_frequency_cm-1": 164, "mean_frequency_by_element_cm-1": {"Sc": 190, "Ru": 152}, "debye_temperature_of_the_mean_frequency_K": 315, "widest_gap_cm-1": 13, "branch_groups": [{"branches": 34, "range_cm-1": [0, 256], "kinetic_energy_percent": {"Ru": 65, "Sc": 35}}, {"branches": 2, "range_cm-1": [269, 303], "kinetic_energy_percent": {"Ru": 95}}], "zero_point_energy_meV_per_atom": 30.6, "vibrational_free_energy_meV_per_atom": {"50 K": 30, "100 K": 27, "200 K": 8, "298 K": -21, "600 K": -155, "1000 K": -391}, "vibrational_entropy_J_per_K_mol_atoms": {"50 K": 2.8, "100 K": 10.7, "200 K": 24.1, "298 K": 33.3, "600 K": 50.2, "1000 K": 62.8}, "isochoric_heat_capacity_J_per_K_mol_atoms": {"50 K": 6.8, "100 K": 16.0, "200 K": 22.0, "298 K": 23.5, "600 K": 24.6, "1000 K": 24.8}, "isochoric_specific_heat_at_298_K_J_per_g_K": 0.286, "mean_on_site_force_constant_N_per_m": {"Sc": 102, "Ru": 159}, "rms_displacement_along_one_axis_at_298_K_Å": {"Sc": 0.084, "Ru": 0.073}, "rms_displacement_along_one_axis_at_0_K_Å": {"Sc": 0.047, "Ru": 0.036}, "rms_displacement_by_axis_at_298_K_Å": {"Sc": {"c": 0.082, "perpendicular to c": 0.085}, "Ru": {"c": 0.07, "perpendicular to c": 0.075}}}, "structure": {"cell": {"a": 5.096, "c": 8.607}, "sites": [["Sc", "4f", "1/3", "2/3", 0.0682], ["Ru", "2a", 0, 0, 0], ["Ru", "6h", 0.828, 0.656, 0.25]], "relaxed_in": "r²SCAN", "starting_structure": "a calculated one from the Materials Project"}, "ground_state": {"method": "r²SCAN", "program": "dft", "energy_above_hull_meV_per_atom": 0, "magnetic_order": "none"}, "notes_on_the_results": {"notes": ["The zone's boundary is listed only where a wave doubles the cell. The softest mode there has 84% of its kinetic energy on Ru and 16% on Sc, and moves the atoms mostly perpendicular to c."]}, "run_times": {"this_property": ["r²SCAN single point (12 atoms, 648 k-points): 31 s on 4 vCPUs (AMD EPYC).", "r²SCAN single point, 39 runs: from 54 s (12 atoms, 648 k-points) to 10 min (72 atoms, 108 k-points) on 16 vCPUs (AMD EPYC), summing to 2.5 h.", "phonopy, phonon spectrum and thermal properties from given force constants (12 atoms): 2 s on 4 vCPUs (AMD EPYC).", "phonopy, phonon density of states from given force constants (12 atoms): 2 s on 4 vCPUs (AMD EPYC).", "phonopy, phonon dispersion from given force constants (12 atoms): 2 s on 4 vCPUs (AMD EPYC).", "Together these used 40 vCPU-hours."]}}